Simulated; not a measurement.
{"formula": "Re2O7", "space_group": "P2_12_12_1", "property": "relaxed structure and ground state", "method": {"name": "revPBE", "program": "dft", "in_general": "The crystal is relaxed with density functional theory in a plane-wave PAW code, using revPBE, a GGA functional, with spin. DFT starts from a learned potential's guess (PET-MAD or PET-OMat) where that lies near the starting structure, and from the starting structure too where the guess goes far. A few collinear magnetic orders are tried wherever a moment survives, and the relaxation keeps the starting symmetry unless such an order lowers it. All this is at 0 K, for perfectly ordered crystals, without zero-point energy, spin–orbit coupling, a Hubbard U or long-range dispersion forces."}, "caution": "Some of these results are doubtful; see the notes after them.", "values": {"volume_Å3_per_atom": 20.88, "density_g_per_cm3": 4.28, "formation_energy_eV_per_atom": -1.49, "band_gap_eV": 2.95, "least_direct_gap_eV": 2.95, "magnetic_order": "none"}, "structure": {"cell": {"a": 5.826, "b": 13.781, "c": 18.724}, "sites": [["Re", "4a", 0.0304, 0.2332, 0.1675], ["Re", "4a", 0.0304, 0.4538, 0.8326], ["Re", "4a", 0.1968, 0.028, 0.8503], ["Re", "4a", 0.1987, 0.807, 0.1499], ["O", "4a", -0.0351, 0.2602, 0.2764], ["O", "4a", -0.0351, 0.4809, 0.7238], ["O", "4a", -0.0354, 0.2115, 0.0801], ["O", "4a", -0.0348, 0.4319, 0.92], ["O", "4a", 0.0472, 0.7931, 0.0726], ["O", "4a", 0.0425, 1.0151, 0.9272], ["O", "4a", 0.0516, 0.2572, 0.6421], ["O", "4a", 0.0545, 0.0366, 0.3593], ["O", "4a", 0.2331, 0.0686, 0.6637], ["O", "4a", 0.2333, 0.8479, 0.3361], ["O", "4a", 0.2696, 0.4559, 0.3381], ["O", "4a", 0.2971, 0.6472, 0.3103], ["O", "4a", 0.2971, 0.868, 0.6896], ["O", "4a", 0.2304, 0.3234, 0.1621]], "relaxed_in": "revPBE", "starting_structure": "a measured one from the Crystallography Open Database", "before_relaxation": {"space_group": "P2_12_12_1", "cell": {"a": 5.448, "b": 12.508, "c": 15.196}, "sites": [["Re", "4a", 0.0629, 0.2326, 0.1363], ["Re", "4a", 0.0656, 0.4749, 0.8697], ["Re", "4a", 0.1745, 0.0262, 0.8573], ["Re", "4a", 0.192, 0.7803, 0.1365], ["O", "4a", 0.011, 0.2522, 0.2725], ["O", "4a", 0.013, 0.5006, 0.7349], ["O", "4a", 0.017, 0.2157, 0.0273], ["O", "4a", 0.019, 0.4482, 0.9747], ["O", "4a", 0.033, 0.7372, 0.0437], ["O", "4a", 0.037, 0.9853, 0.9504], ["O", "4a", 0.042, 0.2904, 0.65], ["O", "4a", 0.079, 0.052, 0.3421], ["O", "4a", 0.217, 0.0837, 0.6313], ["O", "4a", 0.231, 0.8386, 0.3622], ["O", "4a", 0.234, 0.4191, 0.3822], ["O", "4a", 0.238, 0.6261, 0.3375], ["O", "4a", 0.245, 0.8753, 0.6628], ["O", "4a", 0.25, 0.3394, 0.1359]]}}, "measured": ["The calculation began from the structure of COD 4343785 (Krebs et al., Inorganic Chemistry 8, 436, 1969)."], "notes_on_the_results": {"notes": ["Relaxed Re₂O₇: space group P2_12_12_1, 72 atoms in the primitive cell, 20.88 Å³ per atom, 4.28 g/cm³", "Neighbours: Re1 and Re2 have 6 O (3 at 1.71 to 1.77 and 3 at 2.11 to 2.28 Å) [ReO₆ octahedron, uneven bonds, angles 76 to 103°]. Re3 and Re4 have 4 O at 1.71 to 1.80 Å [ReO₄ tetrahedron]. O1, O2, O9, O10, O12 and O13 have 2 Re (1 at 1.77 to 1.80 and 1 at 2.11 to 2.28 Å) (147 to 155° apart). O3, O4, O5, O6, O7, O8, O11 and O14 have 1 Re at 1.71 Å. The shortest Re–Re distance is 3.81 Å.", "The strongest bonds, judged by their lengths, form layers, and the shortest contact between those is O–O at 3.84 Å.", "DFT ends in this structure from a learned potential's guess, which lay near the starting structure.", "Formation energy: −1.490 eV per atom, from hcp Re (space group P6_3/mmc) and O₂ molecules.", "Magnetism: no moments survive from a start with parallel spins.", "Band gap (revPBE): 2.95 eV, direct, at Γ."], "on_the_method": {"caveats": ["Its layers, chains or molecules are all but unbound in this functional, so its volume probably depends on where the relaxation stopped."]}}, "run_times": {"this_calculation": ["The learned potential PET-MAD, first guess at the structure, which DFT may not use (72 atoms): 17 s on 4 vCPUs (Intel Xeon).", "revPBE single point (72 atoms, 12 k-points, spin-polarised): 32 s on 16 vCPUs (AMD EPYC).", "revPBE relaxation, 3 runs (72 atoms): from 15 s (6 k-points, 2 steps) to 1.7 min (12 k-points, 14 steps) on 16 vCPUs, summing to 3.2 min.", "revPBE single point with band energies, 2 runs (72 atoms, 6 k-points): 16 s (bands at 4 k-points) and 87 s (bands at 24 k-points) on 16 vCPUs.", "Together these used 89 vCPU-minutes."]}}